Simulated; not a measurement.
{"formula": "BaSr2TeO6", "space_group": "P2_1/c", "property": "effective masses", "method": {"name": "r²SCAN without spin–orbit coupling or phonons, as the bare bands' conductivity masses, averaged over each edge's carriers at 300 K", "program": "The DFT code and BoltzTraP2 26.3.1", "known_error": "We have no test on bands as narrow as its holes', whose masses depend strongly on the functional, and whose real carriers often hop as small polarons, while in our tests the electrons' masses of 12 semiconductors were 8% off HSE06's."}, "notes": ["A carrier's mass is the harmonic mean over directions.", "The distance to the next band is the least at one k-point, among the states within 0.1 eV of the edge.", "Coordinates of k are in the reciprocal axes of the conventional cell.", "The remaining notes are on the crystal's structure and ground state.", "The gap in r²SCAN is typically 20 to 30% too narrow, by our tests."], "structure": {"cell": {"a": 5.91, "b": 6.292, "c": 10.334, "beta": 124.14}, "sites": [["Ba", "2a", 0, 0, 0], ["Sr", "4e", 0.2232, 0.0438, 0.7365], ["Te", "2d", 0.5, 0, 0.5], ["O", "4e", 0.1942, 0.1632, 0.4657], ["O", "4e", 0.2591, 0.7477, 0.9115], ["O", "4e", 0.4085, 0.0814, 0.2945]], "relaxed_in": "r²SCAN", "starting_structure": "a calculated one from the Alexandria database"}, "values": {"electron_mass_mₑ": 0.51, "electron_masses_by_direction_mₑ": {"along b": 0.47, "at 3° from a": 0.51, "at 3° from the normal to the ab plane": 0.55}, "electron_density_of_states_mass_mₑ": 0.5, "effective_density_of_conduction_states_at_300_K_per_cm3": 8.9e+18, "conduction_bottom_at": "Γ", "distance_to_the_next_conduction_band_eV": 0.05, "hole_mass_mₑ": 3.9, "hole_masses_by_direction_mₑ": {"at 5° from the normal to the ab plane": 2.3, "along b": 5.1, "at 5° from a": 6.6}, "hole_density_of_states_mass_mₑ": 4.9, "effective_density_of_valence_states_at_300_K_per_cm3": 2.7e+20, "valence_top_at": "zone-boundary point k = (0.5, 0, 0)", "distance_to_the_next_valence_band_eV": 0.0}, "ground_state": {"method": "r²SCAN", "program": "dft", "energy_above_hull_meV_per_atom": 78, "magnetic_order": "none"}, "run_times": {"this_property": ["r²SCAN single point with band energies, 5 runs (20 atoms, 36 k-points): from 13 s (bands at 55 k-points) to 25 s (bands at 320 k-points) on 16 vCPUs (AMD EPYC), summing to 1.7 min.", "BoltzTraP2, band interpolation and Boltzmann transport (20 atoms, 7 bands, 568 irreducible k-points): 6 s on 4 vCPUs (AMD EPYC).", "Together these used 28 vCPU-minutes."]}}